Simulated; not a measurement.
{"formula": "InAl3P4", "space_group": "P-43m", "property": "surface energy and band edges", "of": {"face": "(1 0 0)", "terminations": ["In (out of InAl), with 2 P at 1.46 Å beneath it as cut", "Al (out of InAl), with 2 P at 1.46 Å beneath it as cut"]}, "method": {"name": "r²SCAN on a slab, with HSE06 for the band edges that are marked so", "program": "dft", "known_error": "In our tests on ten faces, ionisation energies were on average 0.4 eV off in HSE06 and 0.8 in r²SCAN, and up to 1.1 and 1.7 too low (MgO), and seven faces' affinities 0.3 and 0.4 eV off on average, and up to 0.9 and 1.2; the surface energy is untested."}, "notes": ["The band edges are the crystal's own, and leave out the face's states in the gap, which either side may hold.", "The cut shares one plane's atoms unevenly between the two sides, and a face that ends in a whole plane can have very different values.", "The cut breaks 6.4 Al–P (2.38 Å) and 6.4 In–P (2.52 Å) bonds per nm², for the two new faces together.", "The slab's two sides differ, so its energy and stress are their means, and any pair of numbers is in the order of the terminations.", "The slab is bare and stoichiometric. A learned potential (PET-OMat) chose its cut and starting positions, from which r²SCAN relaxed it, with its middle held. A reconstruction may have been missed.", "The remaining notes are on the crystal's structure and ground state.", "The gap in r²SCAN is typically 20 to 30% too narrow, by our tests."], "caution": "Some of these results are doubtful; see the notes after them.", "structure": {"cell": {"a": 5.58}, "sites": [["In", "1a", 0, 0, 0], ["Al", "3c", 0, 0.5, 0.5], ["P", "4e", 0.261, 0.261, 0.261]], "relaxed_in": "r²SCAN", "starting_structure": "an ordered model of a disordered alloy, made by putting other elements into a structure from the Materials Project or the Crystallography Open Database and relaxing it with the learned potential PET-OMat", "slab": {"atoms": 32, "thickness_A": 22.3, "surface_cell": {"a": 5.58, "b": 5.58, "gamma": 90.0}}}, "values": {"mean_surface_energy_J_per_m2": 1.29, "ionisation_energy_eV": [4.98, 6.3], "electron_affinity_eV": [2.93, 4.24], "ionisation_energy_hse06_eV": [5.15, 6.53], "electron_affinity_hse06_eV": [2.75, 4.13], "empty_surface_states_below_conduction_bottom_eV": 0.64, "mean_tensile_surface_stress_averaged_over_directions_N_per_m": -0.2, "outer_atoms_move_out_from_slab_middle_A": [{"In": -0.94}, {"Al": -1.64}]}, "ground_state": {"method": "r²SCAN", "program": "dft", "energy_above_hull_meV_per_atom": 12, "magnetic_order": "none"}, "notes_on_the_results": {"notes": ["Relaxing moves Al atoms by up to 1.6 Å, so the values are of a face that has rearranged, and may no longer end as it was cut.", "Another cut of this face gives 1.3 J/m²."]}, "run_times": {"this_property": ["The learned potential PET-OMat, first guess at the structure, which DFT may not use (8 atoms): 8 s on 4 vCPUs (Intel Xeon).", "The learned potential PET-OMat, screening and relaxations of candidate slabs, 3 runs (at most 128 atoms): from 55 s (1 face) to 3.7 min (9 faces) on 16 vCPUs, summing to 5.7 min.", "r²SCAN single point, 10 runs (cell with vacuum): from 12 s (40 atoms, 12 k-points) to 2.6 min (64 atoms, 50 k-points) on 16 vCPUs (AMD EPYC), summing to 5.9 min.", "r²SCAN single point, 13 runs: from 5 s (8 atoms, 80 k-points) to 53 s (8 atoms, 1,300 k-points) on 4 vCPUs (AMD EPYC), summing to 4.5 min.", "r²SCAN relaxation in a fixed cell, 8 runs (cell with vacuum): from 12 s (24 atoms, 9 k-points, 6 steps) to 75 s (48 atoms, 6 k-points, 20 steps) on 16 vCPUs (AMD EPYC), summing to 3.8 min.", "r²SCAN single point with band energies, 4 runs (cell with vacuum): from 22 s (32 atoms, 16 k-points, bands at 24 k-points) to 69 s (64 atoms, 8 k-points, bands at 22 k-points) on 16 vCPUs (AMD EPYC), summing to 3.1 min.", "r²SCAN single point with band energies (8 atoms, 54 k-points, bands at 1 k-point): 6 s on 4 vCPUs (AMD EPYC).", "HSE06 single point (8 atoms, 54 k-points): 7 s on 16 vCPUs (AMD EPYC).", "HSE06 single point, 4 runs (cell with vacuum): from 99 s (24 atoms, 6 k-points) to 9.0 min (48 atoms, 6 k-points) on 16 vCPUs (AMD EPYC), summing to 15 min.", "Together these used 9.2 vCPU-hours.", "These runs were for 4 cuts of its faces together."]}}